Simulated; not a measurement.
{"formula": "TlMnF4·H2O", "space_group": "C2/c", "property": "magnetic ground state among collinear orders", "method": {"name": "r²SCAN+U (U = 1.7 eV on Mn)", "program": "dft", "known_error": "On oxides and halides with a U in our tests, it told rightly whether a magnet has a net moment or is an antiferromagnet in 158 of 184, missed measured ordered moments by 0.3 μB on average, and gave an order to 10 of 11 that really have none. Its competing phases and elements may have used one too. Put on one zero, their energies agreed within 0.13 meV per atom in nine of ten, but about one magnetic run in fifty ended in another state."}, "notes": ["The moments are spins alone, and a site's is that within a sphere whose radius is about 0.4 of its atom's shortest bond.", "A label such as Mn1 counts that element's sites, in the structure's order.", "The values with spin–orbit coupling rest on a further run, with no atom moved and the spins started along c. All the others leave it out.", "In our tests on five chlorides and bromides, the gap in r²SCAN with a U was up to 1.5 eV too narrow. We have tested no fluoride, whose gap may be several eV too narrow."], "caution": "Some of these results are doubtful; see the notes after them.", "structure": {"cell": {"a": 13.626, "b": 6.6, "c": 10.361, "beta": 102.4}, "sites": [["Tl", "8f", 0.0812, 0.2366, 0.4347], ["Mn", "4c", 0.25, 0.25, 0], ["Mn", "4e", 0, 0.744, 0.25], ["O", "8f", 0.2343, 0.3153, 0.2003], ["H", "8f", 0.1794, 0.4103, 0.2006], ["H", "8f", 0.2059, 0.1205, 0.7468], ["F", "8f", 0.0713, 0.4543, 0.6824], ["F", "8f", 0.0746, 0.0586, 0.6873], ["F", "8f", 0.1052, 0.2453, 0.9384], ["F", "8f", 0.2499, 0.4789, 0.4671]], "relaxed_in": "r²SCAN+U (U = 1.7 eV on Mn)", "starting_structure": "a calculated one from the Materials Project"}, "values": {"magnetic_order": "ferrimagnetic", "kind_of_order_is_decided_in_this_method": true, "net_moment_μB_per_formula_unit": 0.0, "site_moments_μB": {"Mn1": 3.24, "Mn2": -3.28}, "with_spin_orbit": {"sizes_of_spin_moments_μB": {"Mn": 3.26}}, "without_it_on_the_same_k_points": {"sizes_of_spin_moments_μB": {"Mn": 3.26}}, "list_of_orders": [{"order": "the ground state's order (spins opposed in all of the Mn1–Mn2 pairs at 3.81 Å, all at 5.73 Å and none of the Mn2–Mn2 pairs at 6.11 Å)", "energy_meV_per_magnetic_atom": -1.1}, {"order": "spins opposed in all of the Mn1–Mn2 pairs at 3.81 Å, half at 5.73 Å and half of the Mn2–Mn2 pairs at 6.11 Å", "energy_meV_per_magnetic_atom": -1.0}, {"order": "spins opposed in all of the Mn1–Mn2 pairs at 3.81 Å, none at 5.73 Å and all of the Mn2–Mn2 pairs at 6.11 Å", "energy_meV_per_magnetic_atom": -1.0}, {"order": "parallel spins", "energy_meV_per_magnetic_atom": 0}]}, "ground_state": {"method": "r²SCAN+U", "program": "dft", "energy_above_hull_meV_per_atom": 0}, "notes_on_the_results": {"notes": ["By their coarse meshes of k-points, the list's energies can be several meV off.", "Its opposed Mn moments are equal, as in an antiferromagnet, and it counts as ferrimagnetic only because no symmetry relates their sites. Spins are opposed in all of the Mn1–Mn2 pairs at 3.81 Å.", "This is the lowest state found from 12 collinear starts. The list's distances and energies, per Mn, are from rougher runs with fewer k-points, on the structure relaxed from parallel spins. With the two compared states relaxed and with the full k-points, this state lies 2.7 meV per Mn below parallel spins. The list leaves out further states, from −0.5 up.", "The electrons with a U may settle in several states, and this is the lowest that a search found in this cell."]}}